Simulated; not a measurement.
{"material": "amorphous SiO₂/largely crystalline HfO₂ with an oxide layer of 50% Po and 50% Th", "family": "dipole layers between amorphous silica and largely crystalline hafnia", "design": {"dopant": "Th", "codopant": "Po", "share": 50}, "added_cations_1e14_per_cm2": {"Po": 3.63, "Th": 3.63}, "method": "Learned potentials made this structure. NEP89 quenched the two films, and PET-MAD relaxed them, and then, with every mass set to 25 u, melted the middle of the stack at 5000 K, held it at 3200 K for 4.5 ps, cooled it to 1400 K in 9 ps and then to 100 K, and relaxed it. r²SCAN at 500 eV (PAW, Γ point, dipole correction) then relaxed it for up to 12 steps, towards 0.12 eV/Å. Atoms tagged 0 stayed where the potentials put them, and those tagged 2 moved as one body. The undoped stacks' and crystalline oxides' values were calculated beforehand in the DFT code, with the same PAW files. A threshold shift is the vacuum step of a blank, which is the same stack with a layer of HfO₂, less this stack's.", "check_against_measurements": "This method missed its check: for six elements, differences between mean shifts were 0.32 V off, where 0.25 was allowed and predicting no change gives 0.44. That supports a large change's direction, and not its size. The other quantities are unchecked. No measured shift was compared for Po. No measured shift was compared for Th.", "limits": "There is no silicon channel, gate metal or fixed charge, and the layer was put at the interface by hand. The potentials have no explicit long-range electrostatics. PET-MAD's energies favour large dipoles more than r²SCAN's do, so it probably exaggerates differences between layers. The slab's free faces can set its gap. The melt's height is fixed by an assumed volume for each oxide, which the added thickness mostly repeats.", "note": "This is one small glass. Its step scatters from glass to glass by 0.6 to 1.2 V, depending on the layer, so only the mean of many is a prediction. A state's shares are as the DFT code divides it among the atoms, and another division would give other shares.", "zero_of_the_shifts": "The blank only adds HfO₂ to HfO₂, which should shift nothing, yet its vacuum step lies 0.26 ± 0.05 V from that of the stack with no layer, for an unknown cause. So the zero of these shifts is unsure by about that much, and those from the blank were mostly more negative than the measured ones.", "threshold_shift_of_all_cells_V": {"mean": -0.834, "standard_error": 0.07, "cells": 127, "mean_from_the_stack_with_no_layer": -0.569}, "r2SCAN": {"vacuum_step_hafnia_less_silica_eV": 0.343, "slab_gap_eV": 1.091, "highest_filled_state_shares": {"O": 0.96, "Si": 0.0, "Hf": 0.04, "Po": 0.0, "Th": 0.0}, "lowest_empty_state_shares": {"O": 0.45, "Si": 0.03, "Hf": 0.0, "Po": 0.52, "Th": 0.0}, "threshold_shift_V": -1.836, "largest_force_left_eV_per_angstrom": 0.146, "dopants": {"Po": {"effective_coordination_number": 3.97, "oxygen_bond_angstrom": 2.122, "share_of_its_oxygens_on_Si": 0.44, "share_of_its_oxygens_on_Hf": 0.5}, "Th": {"effective_coordination_number": 6.19, "oxygen_bond_angstrom": 2.357, "share_of_its_oxygens_on_Si": 0.31, "share_of_its_oxygens_on_Hf": 0.69}}, "Si_O_Si_bridges": 38, "oxygens_on_one_Si": 20, "O_O_bonds": 0}, "HSE06_on_that_structure": {"vacuum_step_hafnia_less_silica_eV": 0.307, "slab_gap_eV": 1.976}, "structure_from_the_learned_potentials": {"cell_angstrom": [10.5, 10.5, 30.0], "elements": "O Si Si O O Si Si O O Si O O Si O O O O O Si O O O O O O O O O Si O O Si O O O Si Si O O O Si O O O Si O O Si O O Si Si Si O Si O O O O Si O O Si Si Si O Si Si O O O O Hf Hf O Hf Hf O O O Hf Hf O O O O O O O O O O Hf O O O Hf Hf Hf O O O O O O Hf O Hf O O O O O O O O O Hf Hf Hf O O O Hf O O O Hf O O Hf Hf Hf O O Hf O O Hf O O Hf O Hf O O O O Po O Th O Po Po O O Th O Po O O O Th O Th O O O", "tags": "100010111110100100110000101010101110111100001000010111000110101000100110121112112212122212122221121221112221121211222221211111121211212222111122111111111111111111111111", "positions_angstrom": [[10.46, 0.253, 10.039], [2.773, 7.508, 6.285], [5.548, 6.995, 7.089], [3.584, 1.217, 8.03], [0.687, 4.567, 11.659], [3.217, 6.475, 8.795], [9.964, 5.2, 10.84], [1.245, 1.0, 12.427], [1.768, 2.177, 9.923], [5.631, 7.393, 19.296], [8.127, 2.428, 9.602], [2.497, 7.604, 7.884], [1.196, 0.923, 10.858], [8.548, 8.969, 6.127], [0.393, 4.509, 6.863], [6.52, 0.922, 14.256], [6.854, 7.806, 7.601], [10.115, 5.268, 9.226], [3.232, 1.564, 9.545], [6.604, 4.674, 20.872], [9.142, 8.653, 8.697], [6.147, 5.694, 6.327], [2.276, 0.732, 5.897], [8.913, 0.657, 7.664], [4.019, 6.034, 13.526], [10.33, 0.14, 5.52], [8.204, 4.525, 15.959], [8.212, 4.478, 7.571], [7.707, 1.074, 13.122], [4.796, 1.503, 5.747], [8.76, 4.221, 11.347], [2.027, 4.667, 6.817], [3.112, 7.319, 10.261], [9.065, 1.654, 13.684], [2.761, 0.12, 10.352], [0.05, 9.358, 9.117], [5.041, 3.943, 9.71], [5.782, 8.519, 10.848], [3.723, 5.4, 16.085], [9.941, 8.936, 12.816], [6.69, 4.342, 7.028], [7.545, 0.778, 5.403], [4.416, 7.71, 6.132], [2.776, 3.269, 6.407], [6.496, 10.005, 11.118], [5.593, 3.934, 8.17], [2.401, 5.958, 5.849], [9.656, 5.201, 7.679], [9.346, 6.672, 7.068], [6.692, 0.738, 16.86], [8.824, 0.057, 6.132], [4.752, 5.333, 14.829], [0.115, 7.893, 11.795], [0.674, 8.419, 10.313], [1.202, 10.078, 6.225], [2.55, 5.073, 8.305], [4.798, 6.534, 8.449], [9.601, 6.684, 11.365], [6.339, 4.166, 10.624], [6.364, 1.635, 6.16], [4.464, 2.443, 10.079], [6.475, 1.238, 7.743], [7.593, 3.225, 10.916], [3.366, 1.736, 6.514], [7.773, 1.135, 8.726], [0.888, 9.844, 7.815], [6.182, 10.424, 15.568], [8.456, 7.984, 7.393], [6.737, 3.186, 5.915], [6.117, 6.166, 15.071], [7.214, 0.01, 9.77], [1.851, 8.677, 5.631], [4.695, 0.21, 19.98], [4.681, 2.176, 24.171], [5.934, 6.837, 17.79], [9.478, 3.646, 17.357], [1.048, 3.622, 20.341], [2.93, 1.028, 24.595], [7.15, 9.127, 15.671], [9.516, 7.349, 20.213], [2.928, 10.094, 23.067], [6.433, 10.092, 23.066], [9.429, 1.743, 16.814], [4.681, 3.429, 22.589], [0.819, 9.318, 18.891], [6.433, 8.719, 24.536], [9.931, 8.718, 24.547], [8.192, 8.681, 22.584], [1.792, 9.475, 14.953], [2.928, 6.28, 24.596], [8.284, 3.576, 18.996], [4.681, 0.705, 22.78], [9.928, 4.838, 23.072], [8.18, 5.957, 22.776], [6.432, 1.027, 24.594], [2.827, 4.443, 20.982], [8.264, 9.026, 20.191], [4.68, 7.427, 24.168], [3.003, 9.804, 16.547], [1.172, 8.681, 22.584], [8.183, 3.431, 22.587], [9.929, 4.732, 20.923], [6.988, 7.299, 20.197], [5.162, 8.926, 19.245], [1.18, 0.708, 22.779], [2.927, 4.84, 23.074], [4.679, 5.954, 22.781], [0.134, 7.473, 18.442], [8.519, 8.6, 18.113], [6.432, 3.469, 24.542], [2.946, 10.282, 20.898], [8.183, 0.708, 22.776], [9.339, 6.497, 14.383], [0.108, 3.668, 15.32], [1.179, 3.43, 22.592], [2.926, 8.72, 24.536], [6.43, 6.279, 24.594], [8.183, 2.175, 24.169], [6.43, 4.841, 23.071], [1.06, 0.235, 20.21], [4.682, 8.679, 22.584], [5.085, 3.76, 14.501], [3.93, 0.61, 18.071], [8.506, 10.433, 17.092], [5.08, 0.205, 11.655], [8.352, 0.386, 19.087], [9.831, 10.02, 21.025], [8.182, 7.427, 24.167], [0.792, 3.62, 18.261], [9.926, 3.467, 24.545], [8.358, 5.63, 20.034], [0.209, 8.273, 14.617], [1.177, 7.428, 24.168], [1.317, 7.361, 12.793], [9.927, 6.275, 24.596], [9.931, 10.089, 23.069], [9.93, 1.024, 24.597], [1.178, 5.955, 22.78], [3.44, 6.152, 17.893], [2.722, 1.816, 14.996], [3.968, 4.081, 18.513], [4.709, 4.08, 20.351], [2.93, 3.47, 24.547], [1.18, 2.174, 24.174], [7.602, 10.183, 12.282], [6.611, 10.303, 20.929], [7.101, 2.245, 12.116], [3.166, 8.043, 17.273], [2.727, 2.394, 17.632], [2.27, 1.981, 19.616], [7.717, 6.943, 16.347], [3.957, 5.026, 10.192], [2.714, 5.353, 12.023], [3.812, 8.901, 11.407], [10.357, 1.98, 20.49], [1.618, 6.188, 18.656], [7.918, 2.004, 20.527], [1.527, 0.723, 17.06], [9.165, 4.493, 14.148], [9.717, 9.892, 15.453], [9.058, 5.828, 18.147], [10.43, 7.504, 16.462], [0.533, 1.199, 14.818], [5.459, 2.154, 20.121], [4.272, 2.009, 13.551], [3.099, 3.43, 12.48], [4.601, 10.222, 15.355], [4.497, 6.307, 19.741]]}, "structure_after_r2SCAN": {"cell_angstrom": [10.5, 10.5, 30.0], "elements": "O Si Si O O Si Si O O Si O O Si O O O O O Si O O O O O O O O O Si O O Si O O O Si Si O O O Si O O O Si O O Si O O Si Si Si O Si O O O O Si O O Si Si Si O Si Si O O O O Hf Hf O Hf Hf O O O Hf Hf O O O O O O O O O O Hf O O O Hf Hf Hf O O O O O O Hf O Hf O O O O O O O O O Hf Hf Hf O O O Hf O O O Hf O O Hf Hf Hf O O Hf O O Hf O O Hf O Hf O O O O Po O Th O Po Po O O Th O Po O O O Th O Th O O O", "tags": "100010111110100100110000101010101110111100001000010111000110101000100110121112112212122212122221121221112221121211222221211111121211212222111122111111111111111111111111", "positions_angstrom": [[10.594, 0.206, 10.098], [2.773, 7.508, 6.285], [5.548, 6.995, 7.089], [3.584, 1.217, 8.03], [0.962, 4.433, 11.477], [3.217, 6.475, 8.795], [10.177, 5.108, 10.821], [1.663, 0.6, 12.426], [2.009, 2.01, 10.073], [6.382, 7.158, 19.065], [8.251, 2.422, 9.538], [2.497, 7.604, 7.884], [1.448, 0.684, 10.88], [8.548, 8.969, 6.127], [0.393, 4.509, 6.863], [7.119, 0.831, 14.25], [6.854, 7.806, 7.601], [10.115, 5.268, 9.226], [3.427, 1.374, 9.596], [7.401, 4.415, 20.594], [9.142, 8.653, 8.697], [6.147, 5.694, 6.327], [2.276, 0.732, 5.897], [8.913, 0.657, 7.664], [4.64, 6.081, 13.09], [10.33, 0.14, 5.52], [8.76, 4.358, 15.803], [8.212, 4.478, 7.571], [8.186, 0.888, 12.996], [4.796, 1.503, 5.747], [8.934, 4.178, 11.331], [2.027, 4.667, 6.817], [3.179, 7.132, 10.318], [9.607, 1.436, 13.4], [2.985, -0.136, 10.275], [0.05, 9.358, 9.117], [5.18, 3.762, 9.738], [5.84, 8.455, 10.824], [4.494, 5.317, 15.657], [10.248, 8.807, 12.8], [6.69, 4.342, 7.028], [7.545, 0.778, 5.403], [4.416, 7.71, 6.132], [2.776, 3.269, 6.407], [6.578, 9.92, 11.153], [5.593, 3.934, 8.17], [2.401, 5.958, 5.849], [9.656, 5.201, 7.679], [9.346, 6.672, 7.068], [7.269, 0.565, 16.826], [8.824, 0.057, 6.132], [5.488, 5.394, 14.372], [0.39, 7.835, 11.72], [0.758, 8.348, 10.185], [1.202, 10.078, 6.225], [2.55, 5.073, 8.305], [4.798, 6.534, 8.449], [9.918, 6.564, 11.442], [6.47, 4.019, 10.655], [6.364, 1.635, 6.16], [4.718, 2.213, 10.067], [6.475, 1.238, 7.743], [7.791, 3.155, 10.914], [3.366, 1.736, 6.514], [7.773, 1.135, 8.726], [0.888, 9.844, 7.815], [6.75, 10.281, 15.518], [8.456, 7.984, 7.393], [6.737, 3.186, 5.915], [6.85, 6.215, 14.651], [7.184, 0.043, 9.78], [1.851, 8.677, 5.631], [5.484, -0.027, 19.741], [5.494, 1.913, 23.892], [6.642, 6.58, 17.538], [10.194, 3.541, 17.149], [1.824, 3.353, 20.135], [3.743, 0.764, 24.316], [7.77, 9.025, 15.519], [10.316, 7.118, 19.925], [3.741, 9.83, 22.789], [7.246, 9.829, 22.787], [10.018, 1.635, 16.524], [5.494, 3.166, 22.311], [1.793, 9.047, 18.588], [7.246, 8.456, 24.257], [10.744, 8.455, 24.269], [9.005, 8.418, 22.306], [2.473, 9.357, 14.738], [3.741, 6.017, 24.318], [9.037, 3.401, 18.759], [5.494, 0.441, 22.502], [10.741, 4.575, 22.793], [8.993, 5.694, 22.498], [7.245, 0.764, 24.316], [3.629, 4.189, 20.688], [9.066, 8.794, 19.941], [5.493, 7.163, 23.889], [3.578, 9.572, 16.477], [1.985, 8.417, 22.306], [8.996, 3.168, 22.309], [10.716, 4.497, 20.646], [7.775, 7.06, 19.906], [5.935, 8.689, 18.986], [1.993, 0.445, 22.5], [3.74, 4.577, 22.796], [5.492, 5.691, 22.503], [0.993, 7.216, 18.208], [9.262, 8.412, 17.841], [7.245, 3.205, 24.264], [3.744, 10.035, 20.632], [8.996, 0.444, 22.497], [10.031, 6.303, 14.28], [0.722, 3.57, 15.032], [1.992, 3.166, 22.313], [3.739, 8.457, 24.257], [7.243, 6.016, 24.316], [8.996, 1.911, 23.891], [7.243, 4.578, 22.793], [1.873, -0.012, 19.944], [5.494, 8.416, 22.306], [5.856, 3.852, 13.942], [4.569, 0.327, 17.881], [9.14, 10.309, 16.924], [5.247, 0.09, 11.87], [9.21, 0.187, 18.881], [10.679, 9.713, 20.731], [8.995, 7.163, 23.889], [1.518, 3.365, 18.008], [10.739, 3.203, 24.267], [9.145, 5.405, 19.783], [0.866, 8.195, 14.483], [1.99, 7.164, 23.89], [1.801, 7.467, 12.531], [10.74, 6.012, 24.318], [10.744, 9.825, 22.791], [10.743, 0.76, 24.318], [1.991, 5.692, 22.502], [4.284, 5.892, 17.567], [3.352, 1.796, 14.974], [4.799, 3.864, 18.165], [5.494, 3.852, 20.044], [3.743, 3.206, 24.268], [1.992, 1.91, 23.895], [7.84, 10.014, 12.172], [7.42, 10.076, 20.647], [7.448, 2.08, 12.072], [3.984, 7.796, 17.0], [3.414, 2.166, 17.432], [3.041, 1.765, 19.438], [8.393, 6.831, 16.131], [4.031, 4.762, 10.234], [3.033, 5.057, 12.054], [3.911, 8.628, 11.57], [11.116, 1.726, 20.267], [2.452, 5.913, 18.319], [8.676, 1.809, 20.307], [2.104, 0.59, 16.902], [9.667, 4.359, 14.015], [10.386, 9.758, 15.345], [9.878, 5.626, 17.868], [11.292, 7.357, 16.244], [1.107, 1.107, 14.721], [6.236, 1.913, 19.817], [4.93, 1.934, 13.552], [3.417, 3.185, 12.524], [5.179, 10.083, 15.266], [5.258, 6.069, 19.498]]}, "run_times": ["melt and quench of 2 cells with the learned potential PET-MAD, 64 runs (168 atoms): 4,283 to 6,099 s each on 4 vCPUs (AMD EPYC).", "r²SCAN relaxation, 128 runs (168 atoms): 510 to 3,477 s each on 16 vCPUs (AMD EPYC, Intel Xeon).", "HSE06 single point, 4 runs (168 atoms): 760 to 1,526 s each on 16 vCPUs (AMD EPYC, Intel Xeon)."]}